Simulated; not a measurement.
{"formula": "SrCa7Mn6Ti2O24", "space_group": "Amm2", "property": "band gap", "method": {"name": "HSE06, without phonons or spin–orbit coupling", "program": "dft", "known_error": "In our tests on 44 magnetic insulators of 3d metals, HSE06 missed the measured gap, mostly an edge of absorption, by 0.7 eV on average, and was usually too wide."}, "notes": ["Whether the gap is direct is left open, since the calculated cell is nearly 4 copies of a smaller one, whose bands it folds together.", "The remaining notes are on the crystal's structure and ground state.", "r²SCAN+U can choose the wrong magnetic order, or give one to a crystal that really has none."], "caution": "The crystal's structure or ground state is in some doubt; see the notes after the results.", "structure": {"cell": {"a": 7.475, "b": 10.617, "c": 10.713}, "sites": [["Sr", "2a", 0, 0, -0.003], ["Ca", "2a", 0, 0, 0.5073], ["Ca", "2b", 0.5, 0, -0.0067], ["Ca", "2b", 0.5, 0, 0.4998], ["Ca", "4d", 0, 0.2448, 0.7447], ["Ca", "4e", 0.5, 0.2475, 0.7545], ["Mn", "4c", 0.2515, 0, 0.7483], ["Mn", "8f", 0.2514, 0.249, 0.5003], ["Ti", "4c", 0.2509, 0, 0.251], ["O", "2a", 0, 0, 0.289], ["O", "2a", 0, 0, 0.7734], ["O", "2b", 0.5, 0, 0.2108], ["O", "2b", 0.5, 0, 0.7155], ["O", "4d", 0, 0.2424, 0.4617], ["O", "4e", 0.5, 0.2426, 1.0386], ["O", "8f", 0.2859, 0.1244, 0.8744], ["O", "8f", 0.2112, 0.1305, 0.1265], ["O", "8f", 0.296, 0.1269, 0.3787], ["O", "8f", 0.2149, 0.124, 0.624]], "relaxed_in": "r²SCAN+U (U = 1.7 eV on Mn and 1.4 eV on Ti)", "starting_structure": "a calculated one from the Alexandria database"}, "values": {"band_gap_eV": 2.2, "gap_type": null, "least_direct_gap_eV": null, "sizes_of_the_largest_moments_within_atomic_spheres_μB": {"Mn": 2.56}}, "ground_state": {"method": "r²SCAN+U", "program": "dft", "energy_above_hull_meV_per_atom": 23, "band_gap_eV": 1.17, "magnetic_order": "antiferromagnetic"}, "notes_on_the_results": {"notes": ["The remaining notes are on the crystal's structure and ground state.", "The crystal's relaxation moved far from the starting structure."]}, "run_times": {"this_property": ["HSE06 single point with band energies (40 atoms, 3×3×3 k-mesh, bands at 5 k-points, spin-polarised): 66 s on 32 vCPUs (AMD EPYC)."]}}